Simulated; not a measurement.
{"formula": "La2IrZnC", "space_group": "P4/mmm", "property": "relaxed structure and formation energy", "method": {"name": "r²SCAN", "program": "dft", "known_error": "On alloys and other crystals with few anions or none in our tests, it missed measured formation enthalpies by 0.05 eV per atom and volumes by 1.5% on average. Its competing phases and elements may have used any of our builds. Put on one zero, their energies agreed within 0.13 meV per atom in nine of ten, but about one magnetic run in fifty ended in another state."}, "notes": ["A learned potential took the relaxation's first steps, and DFT finished it. No distortion of lower symmetry was looked for, except any that an order of spins or orbitals brings, so the crystal may be unstable against one.", "The values with spin–orbit coupling rest on a further run, with no atom moved. All the others leave it out.", "The hull is built from a list of measured and predicted phases of these elements, in the same method. Most of those were relaxed by a learned potential and then loosely by DFT, which in a few left the potential's cell as it was.", "In our tests the cohesive energies of 22 transition metals missed by 0.4 eV per atom on average, and a compound carries its elements' errors in proportion.", "The states at the Fermi level are averaged over about 0.1 eV.", "Our list of phases has no other structure of this formula, so none was compared."], "structure": {"cell": {"a": 5.379, "c": 3.858}, "sites": [["La", "2e", 0, 0.5, 0.5], ["Ir", "1a", 0, 0, 0], ["Zn", "1c", 0.5, 0.5, 0], ["C", "1b", 0, 0, 0.5]], "relaxed_in": "r²SCAN", "before_relaxation": {"source": "a calculated one from the Alexandria database", "space_group": "P4/mmm", "cell": {"a": 5.377, "c": 3.885}, "sites": [["La", "2e", 0, 0.5, 0.5], ["Ir", "1a", 0, 0, 0], ["Zn", "1c", 0.5, 0.5, 0], ["C", "1b", 0, 0, 0.5]]}}, "values": {"formation_energy_eV_per_atom": -0.493, "energy_above_hull_meV_per_atom": 55, "cohesive_energy_eV_per_atom": 5.31, "band_gap_eV": 0.0, "states_at_fermi_level_per_eV_per_atom": 0.59, "unenhanced_sommerfeld_coefficient_mJ_per_K2_per_mol_of_atoms": 1.39, "density_g_per_cm3": 8.14, "volume_Å3_per_atom": 22.32, "magnetic_order": "none", "formation_energy_with_spin_orbit_eV_per_atom": -0.495, "band_gap_with_spin_orbit_eV": 0.0, "states_at_fermi_level_with_spin_orbit_per_eV_per_atom": 0.6, "dimensions_of_bonding": 3, "is_polar": false, "nearest_neighbours_Å": {"Ir–C": 1.93, "La–C": 2.69, "La–Zn": 3.31}, "neighbours": {"La": "2 C at 2.69 Å (180° apart), 4 Ir at 3.31 Å, 4 Zn at 3.31 Å and 6 La (4 at 3.80 and 2 at 3.86 Å)", "Ir": "2 C at 1.93 Å (180° apart) and 8 La at 3.31 Å", "Zn": "8 La at 3.31 Å", "C": "2 Ir at 1.93 Å (180° apart) and 4 La at 2.69 Å [CIr₂La₄ octahedron]"}, "shortest_distances_of_other_pairs_Å": {"Ir–Zn": 3.8, "Ir–Ir": 3.86, "Zn–Zn": 3.86}, "lowest_mixture_of_other_formulas": [{"formula": "LaIrZn", "space_group": "Pnma", "share_of_atoms": 0.343, "formation_energy_eV_per_atom": -0.681, "structure_is_by_analogy": true}, {"formula": "LaC2", "space_group": "I4/mmm", "share_of_atoms": 0.3, "formation_energy_eV_per_atom": -0.322, "structure_is_from": "the Materials Project"}, {"formula": "La5Ir3", "space_group": "P4/ncc", "share_of_atoms": 0.229, "formation_energy_eV_per_atom": -0.729, "structure_is_from": "the Materials Project"}, {"formula": "LaZn2", "space_group": "Imma", "share_of_atoms": 0.129, "formation_energy_eV_per_atom": -0.4, "structure_is_from": "the Materials Project"}], "energy_above_that_mixture_meV_per_atom": 55}, "notes_on_the_results": {"notes": ["The formation energy is relative to double hcp La, fcc Ir, hcp Zn and graphite.", "No lower state came from starting with parallel or opposed spins. The first, coarse run had moments, which died in the relaxation."]}, "run_times": {"relaxation_and_ground_state": ["The learned potential PET-MAD, first guess at the structure, which DFT may not use (5 atoms): 9 s on 4 vCPUs (AMD EPYC).", "r²SCAN single point, 17 runs: from 4 s (5 atoms, 300 k-points, light settings) to 16 s (10 atoms, 160 k-points, spin-polarised, light settings) on 4 vCPUs (AMD EPYC), summing to 2.4 min.", "r²SCAN relaxation, 2 runs (5 atoms, 320 k-points, spin-polarised, 4 steps): 11 to 14 s each on 4 vCPUs (AMD EPYC).", "r²SCAN single point with band energies (5 atoms, 350 k-points, bands at 198 k-points): 7 s on 4 vCPUs (AMD EPYC).", "r²SCAN single point with density of states (5 atoms, 250 k-points, 2,000-point k-mesh for the density of states): 8 s on 4 vCPUs (AMD EPYC).", "r²SCAN+SOC single point with density of states (5 atoms, 250 k-points, 2,000-point k-mesh for the density of states): 18 s on 16 vCPUs (Intel Xeon).", "Together these used 18 vCPU-minutes."]}}